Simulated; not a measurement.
{"formula": "Ni5Zn6", "space_group": "Immm", "property": "electric field gradients and quadrupole couplings", "method": {"name": "r²SCAN", "program": "our DFT code", "known_error": "In our tests on 74 crystals, 83 quadrupole couplings of various elements lay typically 10% from the measured ones, and within 25% four times in five, though small ones can be far off."}, "notes": ["The gradients are for atoms at rest. Vzz is the tensor's principal value of largest size. A coupling is the size of eQVzz/h, for the isotope's tabulated quadrupole moment Q (Stone, IAEA, INDC(NDS)-0833, 2021). A site's number counts its element's sites in the structure's order."], "caution": "Some of these results are doubtful; see the notes after them.", "values": {"sites": {"Ni1": {"Vzz_1e21_V_per_m2": 1.69, "asymmetry": 0.04, "isotope": "61Ni", "quadrupole_coupling_size_MHz": 6.61, "highest_NQR_line_MHz": 3.3}, "Ni2": {"Vzz_1e21_V_per_m2": null}, "Ni3": {"Vzz_1e21_V_per_m2": 1.22, "asymmetry": 0.02, "isotope": "61Ni", "quadrupole_coupling_size_MHz": 4.78, "highest_NQR_line_MHz": 2.39}, "Zn1": {"Vzz_1e21_V_per_m2": 4.4, "asymmetry": 0.93, "Vzz_axis": "along a", "isotope": "67Zn", "quadrupole_coupling_size_MHz": 13.0, "highest_NQR_line_MHz": 3.47}, "Zn2": {"Vzz_1e21_V_per_m2": 4.04, "asymmetry": 0.02, "Vzz_axis": "towards a neighbouring Ni", "isotope": "67Zn", "quadrupole_coupling_size_MHz": 11.9, "highest_NQR_line_MHz": 3.57}}}, "structure": {"cell": {"a": 4.024, "b": 5.58, "c": 12.017}, "sites": [["Ni", "2a", 0, 0, 0], ["Ni", "4i", 0, 0, 0.3235], ["Ni", "4j", 0.5, 0, 0.1614], ["Zn", "4h", 0, 0.2302, 0.5], ["Zn", "8l", 0, 0.2619, 0.1602]], "relaxed_in": "r²SCAN", "starting_structure": "a calculated one from the Alexandria database"}, "ground_state": {"method": "r²SCAN", "program": "our DFT code", "energy_above_hull_meV_per_atom": 36, "magnetic_order": "none"}, "notes_on_the_results": {"notes": ["In 10²¹ V/m², Vzz comes out as +0.16 (asymmetry 0.19) at Ni2. That isn't given as a value, since it changes much with the k-points.", "The gradient at Ni1 and Ni3 is less sure than the known error says. In our repeats of gradients over 0.3 × 10²¹ V/m² that passed our other checks, our DFT code's and VASP's sizes differed by over a quarter at 17 of 48 sites of Ni and 12 of 44 of Ir, against 4% of all others.", "At Ni1 and Ni3, a coarser mesh of k-points may change the gradient by up to a quarter, or by 0.04 × 10²¹ V/m² where it is small.", "Where the asymmetry is near 1, Vzz's sign and axis say little."]}, "run_times": {"this_property": ["Our DFT code, r²SCAN single point with electric field gradients (11 atoms, 1,536 k-points): 18 s on 16 vCPUs (AMD EPYC).", "Our DFT code, r²SCAN single point with electric field gradients (11 atoms, 648 k-points): 61 s on 4 vCPUs (Intel Xeon).", "Together these used 8.9 vCPU-minutes."]}}